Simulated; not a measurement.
{"formula": "W3MoSe4S4", "space_group": "P3m1", "property": "band gap under pressure", "method": {"name": "r²SCAN+rVV10, from cells of slightly less and more volume with the shape and atoms relaxed, at 0 K", "program": "dft", "known_error": "In our tests of r²SCAN on nine mostly stiff crystals without moments, the gap's dE/d ln V was on average 1.0 eV from the measured one and its dE/dP 7 meV per GPa, though a soft crystal's error per GPa can be many times that."}, "notes": ["Its molecules, chains or layers are only weakly bound to one another, so the modulus, and any slope per GPa, is rough.", "The slopes leave out spin–orbit coupling, which can change them.", "The remaining notes are on the crystal's structure and ground state.", "With spin–orbit coupling a gap in r²SCAN+rVV10 is usually too narrow, so it needn't be nearer the real one than the gap without."], "caution": "Some of these results are doubtful; see the notes after them.", "values": {"gap_slope_with_pressure_meV_per_GPa": -20.4, "gap_slope_with_log_volume_eV": 0.82, "least_direct_gap_slope_with_log_volume_eV": -1.54, "hydrostatic_bulk_modulus_GPa": 40.3}, "structure": {"cell": {"a": 3.234, "c": 25.621}, "sites": [["W", "1a", 0, 0, 0], ["W", "1a", 0, 0, 0.4908], ["W", "1b", "1/3", "2/3", 0.741], ["Mo", "1b", "1/3", "2/3", 0.2495], ["Se", "1a", 0, 0, 0.6751], ["Se", "1a", 0, 0, 0.807], ["Se", "1b", "1/3", "2/3", 0.0659], ["Se", "1b", "1/3", "2/3", 0.934], ["S", "1a", 0, 0, 0.1895], ["S", "1a", 0, 0, 0.3094], ["S", "1b", "1/3", "2/3", 0.4306], ["S", "1b", "1/3", "2/3", 0.551]], "relaxed_in": "r²SCAN+rVV10", "starting_structure": "a calculated one from the Alexandria database"}, "ground_state": {"method": "r²SCAN+rVV10", "program": "dft", "energy_above_hull_meV_per_atom": 29, "band_gap_eV": 0.55, "band_gap_with_spin_orbit_eV": 0.43, "magnetic_order": "none"}, "notes_on_the_results": {"notes": ["With 2% less and more volume (steps of 0.02 in ln V), and the shape and atoms relaxed, the pressure changes by +0.92 and −0.70 GPa, which is a bulk modulus of 40.3 GPa. Each 1% of volume changes a by 0.11% and c by 0.78%.", "The r²SCAN+rVV10 gap changes by −20 meV when squeezed and by +13 meV when stretched, so dE/d ln V is 0.82 eV and dE/dP is −20.4 meV per GPa.", "The least direct gap changes by +31 meV when squeezed and by −31 meV when stretched, so its dE/d ln V is −1.54 eV and its dE/dP is 38.3 meV per GPa.", "A slope of under 1 eV in the volume is within the method's error, so even its sign is unsure.", "The remaining notes are on the crystal's structure and ground state.", "The crystal's relaxation moved far from the starting structure.", "Another structure of this formula, one from the Materials Project in space group P3m1 too but with its atoms arranged differently, lies 15 meV per atom below the crystal.", "At its size, the gap in r²SCAN+rVV10 is typically 20 to 40% too narrow, by our tests, and can be under half the real one."]}, "run_times": {"this_property": ["r²SCAN+rVV10 relaxation in a fixed cell, 5 runs (12 atoms, 225 k-points): from 9 s (1 step) to 18 s (4 steps) on 16 vCPUs (AMD EPYC), summing to 72 s.", "r²SCAN+rVV10 single point with band energies, 3 runs (12 atoms, 144 k-points, bands at 27 k-points): 18 to 21 s each on 4 vCPUs (AMD EPYC), summing to 58 s.", "Together these used 23 vCPU-minutes."]}}